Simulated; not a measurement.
{"formula": "Zr7In3N2", "space_group": "Cmmm", "property": "Bader charges", "method": {"name": "r²SCAN, with Bader's analysis of the density", "program": "our DFT code", "known_error": "In our tests on over 100 crystals, our DFT code's and VASP's mean charges of an element differed by 0.01 e in the median, and by about 0.3 e at most, in perchlorates, where our DFT code's match a calculation with all the electrons."}, "notes": ["Sites are numbered by element in the order of the structure's list, and are given only where an element's atoms differ by 0.05 e or more.", "A Bader charge is not an oxidation state: in a salt it's usually smaller, and in an alloy it also counts how the atoms share the space.", "Our own script averages the atoms' charges, and gives any maximum of the density on a bond between two like atoms of a non-metal or metalloid to those atoms.", "Electrons between the atoms, as in an electride, count as an atom's unless the density has a maximum there."], "structure": {"cell": {"a": 4.428, "b": 23.437, "c": 4.411}, "sites": [["Zr", "2a", 0, 0, 0], ["Zr", "4i", 0, 0.1994, 0], ["Zr", "4i", 0, 0.3997, 0], ["Zr", "4j", 0, 0.0987, 0.5], ["In", "2c", 0.5, 0, 0.5], ["In", "4j", 0, 0.3026, 0.5], ["N", "4i", 0, 0.1, 0]], "relaxed_in": "r²SCAN", "starting_structure": "a calculated one from the Alexandria database"}, "values": {"mean_charges_e": {"Zr": 1.13, "In": -1.28, "N": -2.03}, "charges_of_unlike_sites_e": {"Zr1": 1.15, "Zr2": 1.03, "Zr3": 1.2, "Zr4": 1.15, "In1": -1.48, "In2": -1.17}, "mean_basin_volumes_Å3": {"Zr": 17.1, "In": 28.3, "N": 12.2}}, "ground_state": {"method": "r²SCAN", "program": "our DFT code", "energy_above_hull_meV_per_atom": 72, "magnetic_order": "none"}, "run_times": {"this_property": ["Our DFT code, r²SCAN single point with Bader charges (12 atoms, 495 k-points): 15 s on 16 vCPUs (AMD EPYC)."]}}